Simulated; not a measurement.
{"formula": "CeAl2", "space_group": "Fd-3m", "property": "the elastic constants, and the bulk, shear and Young's moduli", "method": {"name": "small strains, starting from the crystal as relaxed in LAK", "program": "VASP 6.6.1", "run_in": "LAK", "as_run": ["VASP strained the relaxed crystal, in LAK."], "in_general": "The cell is strained slightly along each independent direction, its atoms are relaxed, and the elastic constants are read from the stresses, in the ground state's own method and magnetic order. The moduli are Hill's means for a dense polycrystal at 0 K. They say how a perfect crystal gives at first, and nothing of when it yields or breaks. Our DFT code, VASP or ABINIT gives the forces and stresses, and our own scripts fit the constants to them. Outside our DFT code they also relax the atoms, and they correct VASP's stress for its cutoff."}, "notes": ["VASP strained the relaxed crystal, in LAK."], "values": {"bulk_modulus_in_GPa": null, "shear_modulus_in_GPa": null, "Young's_modulus_in_GPa": null}, "structure": {"origin_choice": 2, "cell": {"a": 8.074}, "sites": [["Ce", "8a", 0.125, 0.125, 0.125], ["Al", "16d", 0.5, 0.5, 0.5]], "relaxed_in": "LAK", "starting_structure": "a measured one from the Crystallography Open Database"}, "notes_on_the_results": {"notes": ["Stiffness: no result. A strained cell's calculation didn't finish."]}, "run_times": {"this_calculation": ["The learned potential PET-OMat, finite-difference Hessian to precondition DFT's relaxation, 4 runs (12 atoms): 9 to 11 s each on 4 vCPUs (AMD EPYC), summing to 39 s.", "VASP, LAK relaxation in a fixed cell for the elastic constants, 2 runs (12 atoms, 10×10×10 k-mesh, spin-polarised): 2.0 h (3 steps) and 3.4 h (5 steps) on 32 vCPUs (AMD EPYC).", "VASP, LAK relaxation in a fixed cell for the elastic constants, unfinished (12 atoms, 10×10×10 k-mesh, spin-polarised): 5.0 h on 32 vCPUs (Intel Xeon).", "Together these used 331 vCPU-hours."]}}